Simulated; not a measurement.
{"material": "YAs on InP(110)", "family": "semiconductors under one contact", "design": {"semiconductor": "InP", "face": "(110)", "contact": "YAs"}, "name": "YAs on InP(110)", "semiconductor": "InP", "semiconductor_face": "(110)", "contact": "YAs", "contact_structure": "rock salt", "contact_space_group": "Fm-3m", "spin": "none, so any magnetic order is left out", "terminating_element": null, "segregated_element": null, "method": "Periodic cells of alternating semiconductor and contact, each with two interfaces and its own orientation of the contact, which takes the strain. The learned potential PET-MAD chose each cell's endings and arrangement. Our DFT code then relaxed all but the semiconductor's middle in r²SCAN (PAW, 480 eV). A barrier joins r²SCAN's Fermi level to the bulk's HSE06 band edges through the electrostatic potential in that middle, with spin–orbit coupling in the valence edge. It and the interface energy are means of the cell's two interfaces. The interface energy is against the bulk semiconductor and the strained contact, whose strain energy is the learned potential's, at the chemical potentials given, which are in the middle of any range that is left free, and against the pure element for any added atoms. That with no reservoir has each cell at the potentials that favour it least, of those that the two crystals allow. A relaxation has settled once its forces are under 0.12 eV/Å and the next step promises under 0.03 eV, or once they are under 0.35 eV/Å and two steps have gained under 0.03 eV.", "check_against_measurements": {"summary": "The calculated electron barriers were compared with 84 published values, for cleanly laid metals and a few silicides on 16 semiconductors, and their difference between two semiconductors under one contact was 0.42 eV off (root mean square), or 0.38 eV without two partly finished cases. Diamond, SiC, GaN and ZnO were then set aside, as their barriers had been 0.6 to 1.2 eV off in separate checks of changing the contact, and on the other eleven it was 0.30 eV off, against 0.58 eV for predicting none, with barriers that were 0.16 eV too low on average, and nearly 0.4 eV on ZnS, ZnTe and CdTe. The difference between two contacts on one III–V crystal was worse than predicting none, and so was that between two nitrides or other such compounds on Si or Ge. On Ge, counting a later comparison, six of the seven contacts that were calculated under 0.35 eV measure 0.49 to 0.60. The ordered alloys, InAs, GaSb, AlSb, AlP, BP, BAs, BeTe, CdSe, the polar faces of CdS, compound contacts on any of these but Si and Ge, hole barriers, interface energies and the effect of changing the face are unchecked.", "properties": {"electron barrier": {"bar": "missed, with an error in a change of 0.42 eV, against a bar of 0.40 and 1.50 for predicting no change, once two partly finished cases are counted", "least_change_taken_as_resolved": "0.45 eV"}}, "failed": {"a barrier's change between two contacts on one III–V crystal": "an error in a change of 0.22 eV, against a bar of 0.40 and 0.17 for predicting no change", "a barrier's change between two nitrides or other such compounds on Si or Ge": "an error in a change of 0.36 eV, against a bar of 0.40 and 0.26 for predicting no change"}}, "notes": ["arsenic's chemical potential is against its layers as r²SCAN relaxed them, which lie much further apart than in grey arsenic", "every interface is clean and at 0 K; the search lets the outer 3 to 4 Å of each crystal mix, which for a reactive metal can take up most or all of the contact, as that may be only 11 Å thick", "the search is short and can miss the lowest arrangement, and the barriers have no image lowering or band bending", "the k-mesh is shifted to leave out the zone's centre, so states at a band's very edge aren't sampled; a negative barrier means that the Fermi level lies in the band, and its size is rough", "VASP supplied the band edges' small steps from the k-mesh to the true extrema, and the spin–orbit shift"], "caution": "Some of these results are doubtful; see the notes after them.", "electron_barrier_eV": 0.43, "hole_barrier_eV": 0.91, "hse06_band_gap_eV": 1.34, "interface_energy_J_per_m2": -0.4, "interface_energy_with_no_reservoir_J_per_m2": 1.04, "values_are": "means over the cells", "cells_without_a_result": 0, "barrier_standard_error_eV": 0.14, "barrier_standard_error_is": "from the 0.14 eV by which such a contact's cells usually scatter", "chemical_potentials_against_the_elements_eV": {"In": -0.38, "P": -0.38, "Y": -1.83, "As": -1.83}, "cells": [{"contact_face": "(110)", "contact_strains_percent": [1.4, 1.4], "area_angstrom2": 49.3, "formula": "As10In20P24Y14", "electron_barrier_eV": 0.43, "hole_barrier_eV": 0.91, "interface_energy_J_per_m2": -0.4, "k_mesh": [4, 4, 1], "largest_force_eV_per_angstrom": 0.027, "relaxation_settled": true, "thickest_mixed_layer_angstrom": 0.1, "contact_atoms": 24, "contact_atoms_over_3.6_angstrom_from_the_semiconductors": 16, "structure_from_the_learned_potential": {"lattice_angstrom": [[4.174, 5.904, 0.0], [-4.174, 5.904, 0.0], [2.066, 2.943, 35.362]], "species": ["As", "As", "Y", "Y", "P", "P", "Y", "Y", "P", "P", "In", "In", "In", "In", "P", "P", "In", "In", "P", "P", "In", "In", "P", "P", "In", "In", "P", "P", "In", "In", "P", "P", "In", "In", "P", "P", "In", "In", "P", "P", "P", "P", "In", "In", "In", "In", "P", "P", "Y", "Y", "P", "P", "Y", "Y", "As", "As", "Y", "Y", "As", "As", "Y", "Y", "As", "As", "Y", "Y", "As", "As"], "cartesian_positions_angstrom": [[0.013, 5.044, -13.595], [0.013, 10.948, -13.595], [0.014, 8.01, -13.553], [0.014, 2.106, -13.553], [2.102, 7.924, -11.714], [-2.072, 7.925, -11.714], [2.098, 5.107, -11.601], [-2.077, 5.107, -11.6], [0.008, 10.42, -9.524], [0.008, 4.517, -9.524], [2.094, 8.749, -9.313], [-2.081, 8.749, -9.313], [0.004, 11.744, -7.356], [0.004, 5.841, -7.356], [2.092, 7.323, -7.264], [-2.082, 7.323, -7.264], [-2.087, 8.855, -5.218], [-2.087, 2.952, -5.218], [0.0, 10.331, -5.218], [0.0, 4.428, -5.218], [-4.174, 5.904, -3.131], [0.0, 5.904, -3.131], [-2.087, 7.38, -3.131], [2.087, 7.38, -3.131], [-2.087, 8.855, -1.044], [-2.087, 2.952, -1.044], [0.0, 10.331, -1.044], [0.0, 4.428, -1.044], [-4.174, 5.904, 1.044], [0.0, 5.904, 1.044], [-2.087, 7.38, 1.044], [2.087, 7.38, 1.044], [-2.087, 8.855, 3.131], [-2.087, 2.952, 3.131], [0.0, 10.331, 3.131], [0.0, 4.428, 3.131], [-4.174, 5.904, 5.218], [0.0, 5.904, 5.218], [-2.087, 7.38, 5.218], [2.087, 7.38, 5.218], [-0.006, 10.269, 7.262], [-0.006, 4.366, 7.262], [2.08, 8.786, 7.358], [-2.094, 8.786, 7.358], [-0.011, 5.79, 9.313], [-0.011, 11.693, 9.313], [2.08, 7.459, 9.523], [-2.094, 7.459, 9.523], [-0.007, 2.146, 11.601], [-0.007, 8.049, 11.601], [-0.005, 10.869, 11.711], [-0.005, 4.966, 11.711], [2.083, 5.049, 13.55], [-2.091, 5.049, 13.55], [-2.093, 7.986, 13.594], [2.081, 7.986, 13.594], [-0.004, 2.09, 15.641], [-0.004, 7.993, 15.641], [-0.006, 5.042, 15.645], [-0.006, 10.946, 15.645], [2.082, 5.041, 17.679], [-2.092, 5.041, 17.679], [2.081, 7.994, 17.68], [-2.094, 7.994, 17.68], [-0.006, 2.09, 19.717], [-0.006, 7.994, 19.717], [-0.007, 5.042, 19.715], [-0.007, 10.946, 19.715]]}, "structure_relaxed_in_r2scan": {"lattice_angstrom": [[4.174, 5.904, 0.0], [-4.174, 5.904, 0.0], [2.071, 2.951, 35.359]], "species": ["As", "As", "Y", "Y", "P", "P", "Y", "Y", "P", "P", "In", "In", "In", "In", "P", "P", "In", "In", "P", "P", "In", "In", "P", "P", "In", "In", "P", "P", "In", "In", "P", "P", "In", "In", "P", "P", "In", "In", "P", "P", "P", "P", "In", "In", "In", "In", "P", "P", "Y", "Y", "P", "P", "Y", "Y", "As", "As", "Y", "Y", "As", "As", "Y", "Y", "As", "As", "Y", "Y", "As", "As"], "cartesian_positions_angstrom": [[0.009, 5.044, -13.595], [0.009, 10.947, -13.595], [0.01, 8.01, -13.56], [0.01, 2.106, -13.56], [2.096, 7.922, -11.702], [-2.078, 7.922, -11.702], [2.096, 5.112, -11.613], [-2.078, 5.112, -11.613], [0.006, 10.405, -9.52], [0.006, 4.501, -9.52], [2.093, 8.744, -9.318], [-2.082, 8.744, -9.318], [0.003, 11.742, -7.365], [0.003, 5.839, -7.365], [2.091, 7.327, -7.253], [-2.084, 7.327, -7.253], [-2.087, 8.855, -5.218], [-2.087, 2.952, -5.218], [0.0, 10.331, -5.218], [0.0, 4.428, -5.218], [-4.174, 5.904, -3.131], [0.0, 5.904, -3.131], [-2.087, 7.38, -3.131], [2.087, 7.38, -3.131], [-2.087, 8.855, -1.044], [-2.087, 2.952, -1.044], [0.0, 10.331, -1.044], [0.0, 4.428, -1.044], [-4.174, 5.904, 1.044], [0.0, 5.904, 1.044], [-2.087, 7.38, 1.044], [2.087, 7.38, 1.044], [-2.087, 8.855, 3.131], [-2.087, 2.952, 3.131], [0.0, 10.331, 3.131], [0.0, 4.428, 3.131], [-4.174, 5.904, 5.218], [0.0, 5.904, 5.218], [-2.087, 7.38, 5.218], [2.087, 7.38, 5.218], [-0.004, 10.277, 7.252], [-0.004, 4.373, 7.252], [2.083, 8.789, 7.366], [-2.091, 8.789, 7.366], [-0.005, 5.79, 9.317], [-0.005, 11.694, 9.317], [2.082, 7.451, 9.52], [-2.092, 7.451, 9.52], [-0.006, 2.158, 11.613], [-0.006, 8.062, 11.613], [-0.006, 10.871, 11.702], [-0.006, 4.967, 11.702], [2.081, 5.056, 13.56], [-2.093, 5.056, 13.56], [-2.093, 7.993, 13.594], [2.081, 7.993, 13.594], [-0.006, 2.091, 15.65], [-0.006, 7.994, 15.65], [-0.006, 5.038, 15.635], [-0.006, 10.942, 15.635], [2.081, 5.041, 17.679], [-2.093, 5.041, 17.679], [2.081, 7.991, 17.679], [-2.093, 7.991, 17.679], [-0.006, 2.092, 19.709], [-0.006, 7.995, 19.709], [-0.006, 5.039, 19.723], [-0.006, 10.943, 19.723]]}}], "notes_on_the_results": {"notes": ["in cell 1 the two interfaces together are rich in the semiconductor's anions, as the search could choose among a face's endings and add atoms; a real contact with fewer to draw on could have another barrier", "a negative interface energy may mean that the two crystals gain by reacting, or may come from where a free chemical potential was put in its range. The barrier is that of the arrangements found, and another search could give a different one", "the search could add or remove atoms at the chemical potentials given, as if from a reservoir, and the interface energy includes what that gained; had the two crystals been their only source, with pure elements left over, the same cells would give 1.04 J/m², or less if those elements reacted in turn"]}, "run_times": ["structure search with the learned potential PET-MAD, 3 runs (68 to 156 atoms): 358 to 722 s each on 16 vCPUs (AMD EPYC).", "r²SCAN relaxation in our DFT code (68 atoms): 40 s on 16 vCPUs (Intel Xeon).", "r²SCAN single point in our DFT code (68 atoms): 115 s on 16 vCPUs (AMD EPYC)."]}